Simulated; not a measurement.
{"formula": "FeSiP6", "space_group": "C2/m", "property": "Mössbauer parameters", "of": {"nucleus": "57Fe"}, "method": {"name": "r²SCAN", "program": "dft", "known_error": "In our tests its isomer shifts missed 37 measured ones by 0.07 mm/s on average, and its splittings were typically a quarter off, but far more in FeSi, FeP and FeSe and where d orbitals are nearly degenerate."}, "notes": ["The parameters are for atoms at rest. Velocities are for the γ ray of 14.41 keV. The splitting has the sign of eQVzz, for the excited level's tabulated quadrupole moment Q of +160 mb (Stone, IAEA, INDC(NDS)-0833, 2021).", "The isomer shift is against α-iron, at room temperature, from the density at the nucleus by a straight line that is fitted to the measured shifts of 37 sites.", "The remaining notes are on the crystal's structure and ground state.", "r²SCAN puts the magnetic metals Cr, Fe and Co too low in energy beside many of their compounds, so one that has been made can seem unstable, most of all where that element is among its competing phases."], "values": {"sites": {"Fe": {"isomer_shift_mm_per_s": 0.05, "quadrupole_splitting_mm_per_s": 0.35, "Vzz_1e21_V_per_m2": 1.94, "asymmetry": 0.78, "Vzz_axis": "at 81° to its shortest bond (to P)"}}}, "structure": {"cell": {"a": 11.136, "b": 7.909, "c": 7.878, "beta": 134.86}, "sites": [["Fe", "4e", 0.25, 0.25, 0], ["Si", "4f", 0.25, 0.25, 0.5], ["P", "4i", 0.1382, 0, 0.2712], ["P", "4i", 0.1575, 0, 0.0121], ["P", "8j", 0.0152, 0.3598, 0.8692], ["P", "8j", 0.1385, 0.1474, 0.6524]], "relaxed_in": "r²SCAN", "starting_structure": "a calculated one from the Alexandria database"}, "ground_state": {"method": "r²SCAN", "program": "dft", "energy_above_hull_meV_per_atom": 53, "magnetic_order": "none"}, "notes_on_the_results": {"notes": ["By Löwdin's projections, Fe's d orbitals hold 7.14 electrons, and dxy + dx²−y² − (dxz + dyz)/2 − dz² is +0.08, with z along the axis of Vzz. These counts move charge from anions to cations, so they compare only between sites with like neighbours, and to about 0.03 electron. A positive imbalance makes Vzz more positive, but uneven p orbitals, which aren't counted, often outweigh it."]}, "run_times": {"this_property": ["r²SCAN single point with electric field gradients, 2 runs (16 atoms): 12 s (420 k-points) and 26 s (768 k-points) on 16 vCPUs (AMD EPYC).", "r²SCAN single point (16 atoms, 420 k-points): 15 s on 16 vCPUs (AMD EPYC).", "Together these used 14 vCPU-minutes."]}}